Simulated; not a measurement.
{"material": "amorphous Mg₀.₆Al₀.₄O₀.₇₃N₀.₃₁ on GaN", "family": "amorphous insulators on GaN and silicon carbide", "design": {"channel": "GaN", "host": "Mg", "guest": "Al", "share": 0.4, "nitrogen": 0.3}, "what": "one periodic stack of amorphous Mg₀.₆Al₀.₄O₀.₇₃N₀.₃₁ and GaN(0001), with two interfaces", "formula": "Al28Ga120Mg42H18N144O57", "method": "Quenched from the melt with the learned potential PET-MAD, and partly relaxed in r²SCAN with the channel's inner planes held. The barriers use this stack's line-up, HSE06 edges for the channel, and dielectric-dependent PBE0 edges for the vibrating glass. The channel is two mirrored halves, whose backs are capped with hydrogen and face each other across a gap.", "check_against_measurements": {"summary": "Barriers for holes were compared with 18 photoemission values from three groups, mostly of simple oxides on GaN. A change of insulator within one group's values was 0.63 eV off, against 1.03 eV for predicting no change, but among the metal oxides alone it was hardly better than predicting no change. Barriers for electrons failed the same check (1.6 eV off, no better than no change), and oxynitrides, the interface's own dipole and the other properties are unchecked.", "properties": {"barrier for holes": {"bar": "missed, with an error in a change of 0.63 eV, where 0.5 was allowed and predicting no change gives 1.03", "least_change_taken_as_resolved": "0.65 eV"}}, "failed": {"barrier for electrons": "an error in a change of 1.63 eV, against a bar of 0.50 and 1.60 for predicting no change"}}, "known_limit": "Against 12 measured cases on GaN and SiC, ten of this method's conduction edges were within about 0.8 eV, as often high as low. MgO's was about 3 eV too low, and that of an oxide of Al and Ti 1.5 eV too high. So a change in the barrier for electrons between insulators was no better than predicting none.", "caveats": ["By our own rule, a cell is partly crystallised if its cations' strongest Bragg peak is over half a perfect crystal's. Glassy ones have 0.15 to 0.4 of it, and some lie between.", "The hybrid's gaps of these glasses can miss those of real films by about 2 eV either way. Silica's is 9.9 eV against a measured 8.9 (Afanas'ev and Stesmans, 2000), and MgO's barriers on GaN are 2.3 eV for holes and 0.1 for electrons, against a measured 1.2 and 2.8 (Supardan and colleagues, 2019)."], "why_null": "On GaN, this method put the conduction edge about 3 eV too low for MgO, and 1.5 eV too high for an oxide of Al and Ti, so it gives no barrier for electrons for insulators like those.", "against_photoemission": "This very pair wasn't compared. In the check's MgO on GaN, the insulator's conduction edge over the channel's valence edge is 2.91 eV below one group's measured value, and the barrier for holes is 1.12 eV above one group's measured value. Nitrogen moves the valence edge, and this design may miss by another amount.", "quench_ps": 13.8, "partly_crystallised": false, "strongest_bragg_peak_of_the_cations": 0.328, "barriers_ev": {"electrons": null, "holes": 0.535}, "r2scan_gap_at_one_k_point_ev": 0.137, "largest_force_left_ev_angstrom": 0.109, "structure_from_learned_potential": {"lattice_angstrom": [[9.567, 5.524, 0.0], [-9.567, 5.524, 0.0], [0.0, 0.0, 48.371]], "sites_fractional": [["Ga", 0.0015, 0.4976, 0.5785], ["Ga", 0.1627, 0.8277, 0.5806], ["Ga", 0.0002, 0.0003, 0.584], ["Ga", 0.1613, 0.3298, 0.5804], ["Ga", 0.3314, 0.664, 0.5786], ["Ga", 0.3291, 0.1662, 0.5808], ["Ga", 0.4993, 0.4977, 0.5789], ["Ga", 0.6692, 0.8357, 0.5789], ["Ga", 0.4929, 0.9976, 0.5837], ["Ga", 0.6654, 0.3301, 0.5819], ["Ga", 0.8335, 0.6619, 0.5796], ["Ga", 0.8315, 0.1681, 0.5834], ["N", 0.168, 0.6675, 0.5656], ["N", 0.3283, 0.9986, 0.5679], ["N", 0.1644, 0.1651, 0.5674], ["N", 0.332, 0.4958, 0.567], ["N", 0.4995, 0.8334, 0.5673], ["N", 0.4985, 0.3309, 0.5676], ["N", 0.6663, 0.665, 0.5673], ["N", 0.8353, 0.0025, 0.5678], ["N", 0.6619, 0.163, 0.568], ["N", 0.8294, 0.4961, 0.5663], ["N", 0.9973, 0.8313, 0.5678], ["N", 0.9973, 0.3274, 0.566], ["Ga", 0.1666, 0.6671, 0.5259], ["Ga", 0.3333, 0.9998, 0.5272], ["Ga", 0.166, 0.166, 0.527], ["Ga", 0.3325, 0.4989, 0.5263], ["Ga", 0.5002, 0.8345, 0.5268], ["Ga", 0.5002, 0.3323, 0.5267], ["Ga", 0.667, 0.6668, 0.5263], ["Ga", 0.8349, 0.0019, 0.5273], ["Ga", 0.6664, 0.1659, 0.5276], ["Ga", 0.8323, 0.499, 0.5263], ["Ga", 0.0, 0.834, 0.5271], ["Ga", 0.999, 0.3315, 0.5264], ["N", 0.0, 0.5, 0.5131], ["N", 0.1667, 0.8333, 0.5131], ["N", 0.0, 0.0, 0.5131], ["N", 0.1667, 0.3333, 0.5131], ["N", 0.3333, 0.6667, 0.5131], ["N", 0.3333, 0.1667, 0.5131], ["N", 0.5, 0.5, 0.5131], ["N", 0.6667, 0.8333, 0.5131], ["N", 0.5, 0.0, 0.5131], ["N", 0.6667, 0.3333, 0.5131], ["N", 0.8333, 0.6667, 0.5131], ["N", 0.8333, 0.1667, 0.5131], ["Ga", 0.0, 0.5, 0.4727], ["Ga", 0.1667, 0.8333, 0.4727], ["Ga", 0.0, 0.0, 0.4727], ["Ga", 0.1667, 0.3333, 0.4727], ["Ga", 0.3333, 0.6667, 0.4727], ["Ga", 0.3333, 0.1667, 0.4727], ["Ga", 0.5, 0.5, 0.4727], ["Ga", 0.6667, 0.8333, 0.4727], ["Ga", 0.5, 0.0, 0.4727], ["Ga", 0.6667, 0.3333, 0.4727], ["Ga", 0.8333, 0.6667, 0.4727], ["Ga", 0.8333, 0.1667, 0.4727], ["N", 0.1667, 0.6667, 0.4594], ["N", 0.3333, 1.0, 0.4594], ["N", 0.1667, 0.1667, 0.4594], ["N", 0.3333, 0.5, 0.4594], ["N", 0.5, 0.8333, 0.4594], ["N", 0.5, 0.3333, 0.4594], ["N", 0.6667, 0.6667, 0.4594], ["N", 0.8333, 1.0, 0.4594], ["N", 0.6667, 0.1667, 0.4594], ["N", 0.8333, 0.5, 0.4594], ["N", 0.0, 0.8333, 0.4594], ["N", 1.0, 0.3333, 0.4594], ["Ga", 0.1667, 0.6667, 0.419], ["Ga", 0.3333, 1.0, 0.419], ["Ga", 0.1667, 0.1667, 0.419], ["Ga", 0.3333, 0.5, 0.419], ["Ga", 0.5, 0.8333, 0.419], ["Ga", 0.5, 0.3333, 0.419], ["Ga", 0.6667, 0.6667, 0.419], ["Ga", 0.8333, 1.0, 0.419], ["Ga", 0.6667, 0.1667, 0.419], ["Ga", 0.8333, 0.5, 0.419], ["Ga", 0.0, 0.8333, 0.419], ["Ga", 1.0, 0.3333, 0.419], ["N", 0.0, 0.5, 0.4057], ["N", 0.1667, 0.8333, 0.4057], ["N", 0.0, 0.0, 0.4057], ["N", 0.1667, 0.3333, 0.4057], ["N", 0.3333, 0.6667, 0.4057], ["N", 0.3333, 0.1667, 0.4057], ["N", 0.5, 0.5, 0.4057], ["N", 0.6667, 0.8333, 0.4057], ["N", 0.5, 0.0, 0.4057], ["N", 0.6667, 0.3333, 0.4057], ["N", 0.8333, 0.6667, 0.4057], ["N", 0.8333, 0.1667, 0.4057], ["Ga", 0.0, 0.5, 0.3653], ["Ga", 0.1667, 0.8333, 0.3653], ["Ga", 0.0, 0.0, 0.3653], ["Ga", 0.1667, 0.3333, 0.3653], ["Ga", 0.3333, 0.6667, 0.3653], ["Ga", 0.3333, 0.1667, 0.3653], ["Ga", 0.5, 0.5, 0.3653], ["Ga", 0.6667, 0.8333, 0.3653], ["Ga", 0.5, 0.0, 0.3653], ["Ga", 0.6667, 0.3333, 0.3653], ["Ga", 0.8333, 0.6667, 0.3653], ["Ga", 0.8333, 0.1667, 0.3653], ["N", 0.1667, 0.6667, 0.352], ["N", 0.3333, 1.0, 0.352], ["N", 0.1667, 0.1667, 0.352], ["N", 0.3333, 0.5, 0.352], ["N", 0.5, 0.8333, 0.352], ["N", 0.5, 0.3333, 0.352], ["N", 0.6667, 0.6667, 0.352], ["N", 0.8333, 1.0, 0.352], ["N", 0.6667, 0.1667, 0.352], ["N", 0.8333, 0.5, 0.352], ["N", 0.0, 0.8333, 0.352], ["N", 1.0, 0.3333, 0.352], ["H", 0.3333, 1.0, 0.331], ["H", 0.1667, 0.1667, 0.331], ["H", 0.3333, 0.5, 0.331], ["H", 0.5, 0.8333, 0.331], ["H", 0.6667, 0.6667, 0.331], ["H", 0.6667, 0.1667, 0.331], ["H", 0.8333, 0.5, 0.331], ["H", 0.0, 0.8333, 0.331], ["H", 1.0, 0.3333, 0.331], ["Ga", 0.9998, 0.5048, 0.9968], ["Ga", 0.1703, 0.8362, 0.0017], ["Ga", 0.0039, 0.0034, 0.002], ["Ga", 0.1636, 0.3375, 0.9993], ["Ga", 0.3293, 0.664, 0.0029], ["Ga", 0.3316, 0.1712, 0.9989], ["Ga", 0.4927, 0.497, 0.9984], ["Ga", 0.6657, 0.8364, 0.0068], ["Ga", 0.4943, 0.0019, 0.0018], ["Ga", 0.6618, 0.3298, 0.9983], ["Ga", 0.8329, 0.6647, 0.007], ["Ga", 0.8292, 0.1686, 0.9969], ["N", 0.1648, 0.6682, 0.0145], ["N", 0.3304, 0.0057, 0.0142], ["N", 0.1665, 0.1709, 0.014], ["N", 0.3334, 0.5001, 0.0144], ["N", 0.4982, 0.8344, 0.0137], ["N", 0.5001, 0.3364, 0.0124], ["N", 0.6639, 0.6661, 0.012], ["N", 0.834, 0.0021, 0.013], ["N", 0.6646, 0.167, 0.0134], ["N", 0.8285, 0.496, 0.0127], ["N", 0.9992, 0.8327, 0.0136], ["N", 0.9946, 0.3349, 0.0124], ["Ga", 0.1652, 0.6657, 0.0541], ["Ga", 0.3331, 0.0017, 0.0542], ["Ga", 0.1684, 0.1689, 0.0539], ["Ga", 0.3327, 0.4987, 0.0541], ["Ga", 0.4979, 0.8336, 0.0549], ["Ga", 0.5001, 0.3331, 0.053], ["Ga", 0.6644, 0.6646, 0.055], ["Ga", 0.8354, 0.0034, 0.0543], ["Ga", 0.6676, 0.1675, 0.0534], ["Ga", 0.8332, 0.4964, 0.0539], ["Ga", 0.0019, 0.8348, 0.0549], ["Ga", 0.9996, 0.3337, 0.0526], ["N", 0.0, 0.5, 0.0669], ["N", 0.1667, 0.8333, 0.0669], ["N", 0.0, 0.0, 0.0669], ["N", 0.1667, 0.3333, 0.0669], ["N", 0.3333, 0.6667, 0.0669], ["N", 0.3333, 0.1667, 0.0669], ["N", 0.5, 0.5, 0.0669], ["N", 0.6667, 0.8333, 0.0669], ["N", 0.5, 0.0, 0.0669], ["N", 0.6667, 0.3333, 0.0669], ["N", 0.8333, 0.6667, 0.0669], ["N", 0.8333, 0.1667, 0.0669], ["Ga", 0.0, 0.5, 0.1074], ["Ga", 0.1667, 0.8333, 0.1074], ["Ga", 0.0, 0.0, 0.1074], ["Ga", 0.1667, 0.3333, 0.1074], ["Ga", 0.3333, 0.6667, 0.1074], ["Ga", 0.3333, 0.1667, 0.1074], ["Ga", 0.5, 0.5, 0.1074], ["Ga", 0.6667, 0.8333, 0.1074], ["Ga", 0.5, 0.0, 0.1074], ["Ga", 0.6667, 0.3333, 0.1074], ["Ga", 0.8333, 0.6667, 0.1074], ["Ga", 0.8333, 0.1667, 0.1074], ["N", 0.1667, 0.6667, 0.1206], ["N", 0.3333, 1.0, 0.1206], ["N", 0.1667, 0.1667, 0.1206], ["N", 0.3333, 0.5, 0.1206], ["N", 0.5, 0.8333, 0.1206], ["N", 0.5, 0.3333, 0.1206], ["N", 0.6667, 0.6667, 0.1206], ["N", 0.8333, 1.0, 0.1206], ["N", 0.6667, 0.1667, 0.1206], ["N", 0.8333, 0.5, 0.1206], ["N", 0.0, 0.8333, 0.1206], ["N", 1.0, 0.3333, 0.1206], ["Ga", 0.1667, 0.6667, 0.1611], ["Ga", 0.3333, 1.0, 0.1611], ["Ga", 0.1667, 0.1667, 0.1611], ["Ga", 0.3333, 0.5, 0.1611], ["Ga", 0.5, 0.8333, 0.1611], ["Ga", 0.5, 0.3333, 0.1611], ["Ga", 0.6667, 0.6667, 0.1611], ["Ga", 0.8333, 1.0, 0.1611], ["Ga", 0.6667, 0.1667, 0.1611], ["Ga", 0.8333, 0.5, 0.1611], ["Ga", 0.0, 0.8333, 0.1611], ["Ga", 1.0, 0.3333, 0.1611], ["N", 0.0, 0.5, 0.1743], ["N", 0.1667, 0.8333, 0.1743], ["N", 0.0, 0.0, 0.1743], ["N", 0.1667, 0.3333, 0.1743], ["N", 0.3333, 0.6667, 0.1743], ["N", 0.3333, 0.1667, 0.1743], ["N", 0.5, 0.5, 0.1743], ["N", 0.6667, 0.8333, 0.1743], ["N", 0.5, 0.0, 0.1743], ["N", 0.6667, 0.3333, 0.1743], ["N", 0.8333, 0.6667, 0.1743], ["N", 0.8333, 0.1667, 0.1743], ["Ga", 0.0, 0.5, 0.2148], ["Ga", 0.1667, 0.8333, 0.2148], ["Ga", 0.0, 0.0, 0.2148], ["Ga", 0.1667, 0.3333, 0.2148], ["Ga", 0.3333, 0.6667, 0.2148], ["Ga", 0.3333, 0.1667, 0.2148], ["Ga", 0.5, 0.5, 0.2148], ["Ga", 0.6667, 0.8333, 0.2148], ["Ga", 0.5, 0.0, 0.2148], ["Ga", 0.6667, 0.3333, 0.2148], ["Ga", 0.8333, 0.6667, 0.2148], ["Ga", 0.8333, 0.1667, 0.2148], ["N", 0.1667, 0.6667, 0.228], ["N", 0.3333, 1.0, 0.228], ["N", 0.1667, 0.1667, 0.228], ["N", 0.3333, 0.5, 0.228], ["N", 0.5, 0.8333, 0.228], ["N", 0.5, 0.3333, 0.228], ["N", 0.6667, 0.6667, 0.228], ["N", 0.8333, 1.0, 0.228], ["N", 0.6667, 0.1667, 0.228], ["N", 0.8333, 0.5, 0.228], ["N", 0.0, 0.8333, 0.228], ["N", 1.0, 0.3333, 0.228], ["H", 0.3333, 1.0, 0.2491], ["H", 0.1667, 0.1667, 0.2491], ["H", 0.3333, 0.5, 0.2491], ["H", 0.5, 0.8333, 0.2491], ["H", 0.6667, 0.6667, 0.2491], ["H", 0.6667, 0.1667, 0.2491], ["H", 0.8333, 0.5, 0.2491], ["H", 0.0, 0.8333, 0.2491], ["H", 1.0, 0.3333, 0.2491], ["Mg", 0.8115, 0.7154, 0.901], ["O", 0.0975, 0.9152, 0.8668], ["O", 0.6205, 0.6664, 0.709], ["Al", 0.5671, 0.4399, 0.8801], ["Al", 0.5258, 0.2013, 0.8378], ["O", 0.5115, 0.5029, 0.6206], ["Al", 0.5412, 0.6113, 0.7415], ["Al", 0.0104, 0.3794, 0.8106], ["N", 0.9676, 0.3884, 0.9047], ["Al", 0.3391, 0.1016, 0.6936], ["Mg", 0.3198, 0.8036, 0.6357], ["Mg", 0.2369, 0.2347, 0.8279], ["N", 0.153, 0.5611, 0.8085], ["N", 0.737, 0.9983, 0.7196], ["Al", 0.7898, 0.1402, 0.8461], ["Mg", 0.5963, 0.8249, 0.6984], ["O", 0.4896, 0.7666, 0.6645], ["N", 0.0817, 0.0124, 0.8156], ["Mg", 0.0004, 0.6409, 0.6371], ["O", 0.3238, 0.1891, 0.9607], ["O", 0.3304, 0.1772, 0.6208], ["O", 0.2448, 0.9958, 0.9159], ["N", 0.0742, 0.3485, 0.7295], ["Al", 0.6987, 0.2999, 0.7833], ["N", 0.8552, 0.5986, 0.7165], ["Mg", 0.5339, 0.769, 0.7851], ["N", 0.6057, 0.0961, 0.8452], ["N", 0.0101, 0.534, 0.9588], ["Al", 0.3524, 0.7065, 0.8955], ["Mg", 0.5797, 0.7135, 0.8458], ["Mg", 0.0737, 0.8913, 0.9386], ["O", 0.8719, 0.3196, 0.7832], ["N", 0.0027, 0.492, 0.6159], ["N", 0.9909, 0.9183, 0.7323], ["Al", 0.1666, 0.1834, 0.9487], ["Mg", 0.8874, 0.5128, 0.9203], ["Mg", 0.2374, 0.1311, 0.8871], ["Mg", 0.7011, 0.4498, 0.7386], ["Mg", 0.2305, 0.5605, 0.7361], ["N", 0.1812, 0.6503, 0.6714], ["Mg", 0.5041, 0.6739, 0.6316], ["Mg", 0.0109, 0.9789, 0.6851], ["Mg", 0.6542, 0.9929, 0.6313], ["Mg", 0.4531, 0.4008, 0.6951], ["Al", 0.9907, 0.7432, 0.7373], ["Al", 0.2709, 0.712, 0.8307], ["Mg", 0.162, 0.4983, 0.635], ["O", 0.5386, 0.0914, 0.9175], ["O", 0.5955, 0.3819, 0.8463], ["N", 0.6699, 0.3428, 0.6227], ["O", 0.6383, 0.6466, 0.8137], ["O", 0.8208, 0.6506, 0.6205], ["O", 0.4808, 0.2311, 0.6753], ["Mg", 0.4921, 0.1676, 0.6344], ["O", 0.8497, 0.8042, 0.6731], ["O", 0.4864, 0.0103, 0.9643], ["Mg", 0.7788, 0.6793, 0.786], ["O", 0.6922, 0.7636, 0.7606], ["Al", 0.8573, 0.1573, 0.6995], ["Mg", 0.6883, 0.3397, 0.6762], ["O", 0.3935, 0.7114, 0.7159], ["Al", 0.1969, 0.9684, 0.8364], ["Mg", 0.097, 0.6555, 0.7796], ["Al", 0.3701, 0.9716, 0.9341], ["O", 0.3461, 0.1268, 0.8472], ["O", 0.7536, 0.2375, 0.6992], ["Mg", 0.2239, 0.817, 0.6955], ["Al", 0.3285, 0.5091, 0.9479], ["O", 0.3289, 0.5531, 0.913], ["Al", 0.3355, 0.632, 0.6813], ["N", 0.1716, 0.3441, 0.9604], ["O", 0.9213, 0.3223, 0.8425], ["O", 0.3983, 0.9983, 0.7131], ["Mg", 0.838, 0.8296, 0.6335], ["Mg", 0.4384, 0.2662, 0.7677], ["Al", 0.7581, 0.6523, 0.692], ["Mg", 0.0492, 0.4815, 0.8685], ["O", 0.4534, 0.7699, 0.823], ["O", 0.0275, 0.0112, 0.9642], ["N", 0.3055, 0.4482, 0.678], ["O", 0.6432, 0.307, 0.9598], ["O", 0.4, 0.5926, 0.7635], ["N", 0.8262, 0.1776, 0.6236], ["Mg", 0.1754, 0.9907, 0.6336], ["N", 0.163, 0.2505, 0.8652], ["Al", 0.1599, 0.0796, 0.7363], ["Al", 0.7147, 0.8902, 0.8918], ["N", 0.1539, 0.7228, 0.739], ["Mg", 0.0049, 0.2258, 0.8898], ["Mg", 0.8821, 0.0302, 0.9404], ["N", 0.4773, 0.9884, 0.6232], ["Al", 0.9894, 0.26, 0.7618], ["O", 0.9831, 0.7243, 0.9155], ["O", 0.6734, 0.832, 0.6183], ["O", 0.8748, 0.4541, 0.6625], ["Mg", 0.9869, 0.5252, 0.6952], ["Mg", 0.1501, 0.8054, 0.8906], ["Al", 0.1821, 0.6828, 0.9501], ["O", 0.7694, 0.8082, 0.8679], ["Mg", 0.3706, 0.853, 0.7414], ["O", 0.1651, 0.3331, 0.6198], ["O", 0.1914, 0.8411, 0.9636], ["N", 0.2592, 0.2013, 0.7099], ["O", 0.156, 0.8153, 0.62], ["O", 0.3148, 0.6487, 0.9649], ["O", 0.7922, 0.0726, 0.8822], ["O", 0.1927, 0.9635, 0.6756], ["O", 0.7074, 0.5088, 0.9038], ["Al", 0.1577, 0.2962, 0.698], ["Mg", 0.9485, 0.9552, 0.8503], ["O", 0.2593, 0.0916, 0.7647], ["O", 0.3994, 0.3691, 0.8035], ["Mg", 0.9948, 0.1663, 0.6368], ["O", 0.4779, 0.4991, 0.9602], ["O", 0.0641, 0.1314, 0.9186], ["O", 0.6478, 0.5045, 0.6703], ["Mg", 0.6138, 0.1057, 0.726], ["Mg", 0.5811, 0.0329, 0.8836], ["N", 0.8095, 0.1545, 0.9582], ["Al", 0.8243, 0.9296, 0.742], ["N", 0.9991, 0.1624, 0.6802], ["Mg", 0.4851, 0.9765, 0.8083], ["Mg", 0.1263, 0.9262, 0.7836], ["O", 0.5021, 0.9187, 0.7713], ["O", 0.2956, 0.7877, 0.9217], ["Al", 0.6658, 0.4996, 0.6327], ["Mg", 0.3186, 0.4189, 0.8838], ["O", 0.4201, 0.3189, 0.9013], ["O", 0.331, 0.6497, 0.6171], ["O", 0.5194, 0.4401, 0.7397], ["O", 0.5332, 0.832, 0.8884], ["O", 0.6981, 0.4645, 0.7888], ["O", 0.9701, 0.7334, 0.7761], ["O", 0.2532, 0.8663, 0.8168], ["N", 0.0076, 0.0008, 0.6231], ["O", 0.5382, 0.1936, 0.8011], ["Al", 0.6454, 0.1513, 0.9479], ["Al", 0.9822, 0.0923, 0.8016], ["Mg", 0.3282, 0.3452, 0.6365], ["Mg", 0.5022, 0.346, 0.939], ["Mg", 0.9921, 0.3476, 0.944], ["O", 0.6253, 0.2582, 0.7502], ["O", 0.7755, 0.8549, 0.9222], ["O", 0.8515, 0.0438, 0.8275], ["N", 0.2248, 0.6836, 0.8681], ["Al", 0.8445, 0.3519, 0.6301], ["N", 0.0923, 0.2834, 0.7957], ["Al", 0.5742, 0.4656, 0.8154], ["O", 0.4996, 0.5435, 0.8672], ["O", 0.9063, 0.0686, 0.7676], ["Mg", 0.284, 0.4628, 0.7926]]}, "structure_after_r2scan": {"lattice_angstrom": [[9.567, 5.524, 0.0], [-9.567, 5.524, 0.0], [0.0, 0.0, 48.371]], "sites_fractional": [["Ga", 0.0042, 0.4982, 0.5784], ["Ga", 0.1648, 0.8284, 0.5803], ["Ga", 0.0026, 0.0008, 0.5833], ["Ga", 0.1636, 0.3305, 0.5801], ["Ga", 0.3336, 0.6644, 0.5785], ["Ga", 0.3314, 0.1671, 0.5804], ["Ga", 0.5016, 0.4983, 0.5788], ["Ga", 0.6711, 0.8358, 0.5789], ["Ga", 0.4958, 0.9983, 0.5831], ["Ga", 0.6686, 0.3316, 0.5812], ["Ga", 0.8358, 0.6628, 0.5795], ["Ga", 0.8334, 0.1681, 0.5829], ["N", 0.1706, 0.6682, 0.5655], ["N", 0.3304, 0.9994, 0.5676], ["N", 0.167, 0.1662, 0.567], ["N", 0.3344, 0.4966, 0.5668], ["N", 0.5018, 0.8335, 0.5671], ["N", 0.5009, 0.332, 0.5673], ["N", 0.6684, 0.6655, 0.5671], ["N", 0.8368, 0.0026, 0.5675], ["N", 0.6646, 0.1641, 0.5676], ["N", 0.8327, 0.4977, 0.5661], ["N", 0.9993, 0.8314, 0.5674], ["N", 0.9993, 0.3278, 0.5658], ["Ga", 0.167, 0.6673, 0.5259], ["Ga", 0.3334, 0.9999, 0.5271], ["Ga", 0.1662, 0.1662, 0.5269], ["Ga", 0.3328, 0.499, 0.5263], ["Ga", 0.5005, 0.8345, 0.5268], ["Ga", 0.5003, 0.3325, 0.5266], ["Ga", 0.6673, 0.6669, 0.5263], ["Ga", 0.835, 0.002, 0.5273], ["Ga", 0.6667, 0.166, 0.5274], ["Ga", 0.8328, 0.4994, 0.5263], ["Ga", 0.0002, 0.8338, 0.527], ["Ga", 0.9992, 0.3315, 0.5263], ["N", 0.0, 0.5, 0.5131], ["N", 0.1667, 0.8333, 0.5131], ["N", 0.0, 0.0, 0.5131], ["N", 0.1667, 0.3333, 0.5131], ["N", 0.3333, 0.6667, 0.5131], ["N", 0.3333, 0.1667, 0.5131], ["N", 0.5, 0.5, 0.5131], ["N", 0.6667, 0.8333, 0.5131], ["N", 0.5, 0.0, 0.5131], ["N", 0.6667, 0.3333, 0.5131], ["N", 0.8333, 0.6667, 0.5131], ["N", 0.8333, 0.1667, 0.5131], ["Ga", 0.0, 0.5, 0.4727], ["Ga", 0.1667, 0.8333, 0.4727], ["Ga", 0.0, 0.0, 0.4727], ["Ga", 0.1667, 0.3333, 0.4727], ["Ga", 0.3333, 0.6667, 0.4727], ["Ga", 0.3333, 0.1667, 0.4727], ["Ga", 0.5, 0.5, 0.4727], ["Ga", 0.6667, 0.8333, 0.4727], ["Ga", 0.5, 0.0, 0.4727], ["Ga", 0.6667, 0.3333, 0.4727], ["Ga", 0.8333, 0.6667, 0.4727], ["Ga", 0.8333, 0.1667, 0.4727], ["N", 0.1667, 0.6667, 0.4594], ["N", 0.3333, 1.0, 0.4594], ["N", 0.1667, 0.1667, 0.4594], ["N", 0.3333, 0.5, 0.4594], ["N", 0.5, 0.8333, 0.4594], ["N", 0.5, 0.3333, 0.4594], ["N", 0.6667, 0.6667, 0.4594], ["N", 0.8333, 1.0, 0.4594], ["N", 0.6667, 0.1667, 0.4594], ["N", 0.8333, 0.5, 0.4594], ["N", 0.0, 0.8333, 0.4594], ["N", 1.0, 0.3333, 0.4594], ["Ga", 0.1667, 0.6667, 0.419], ["Ga", 0.3333, 1.0, 0.419], ["Ga", 0.1667, 0.1667, 0.419], ["Ga", 0.3333, 0.5, 0.419], ["Ga", 0.5, 0.8333, 0.419], ["Ga", 0.5, 0.3333, 0.419], ["Ga", 0.6667, 0.6667, 0.419], ["Ga", 0.8333, 1.0, 0.419], ["Ga", 0.6667, 0.1667, 0.419], ["Ga", 0.8333, 0.5, 0.419], ["Ga", 0.0, 0.8333, 0.419], ["Ga", 1.0, 0.3333, 0.419], ["N", 0.0, 0.5, 0.4057], ["N", 0.1667, 0.8333, 0.4057], ["N", 0.0, 0.0, 0.4057], ["N", 0.1667, 0.3333, 0.4057], ["N", 0.3333, 0.6667, 0.4057], ["N", 0.3333, 0.1667, 0.4057], ["N", 0.5, 0.5, 0.4057], ["N", 0.6667, 0.8333, 0.4057], ["N", 0.5, 0.0, 0.4057], ["N", 0.6667, 0.3333, 0.4057], ["N", 0.8333, 0.6667, 0.4057], ["N", 0.8333, 0.1667, 0.4057], ["Ga", 0.0, 0.5, 0.3653], ["Ga", 0.1667, 0.8333, 0.3653], ["Ga", 0.0, 0.0, 0.3653], ["Ga", 0.1667, 0.3333, 0.3653], ["Ga", 0.3333, 0.6667, 0.3653], ["Ga", 0.3333, 0.1667, 0.3653], ["Ga", 0.5, 0.5, 0.3653], ["Ga", 0.6667, 0.8333, 0.3653], ["Ga", 0.5, 0.0, 0.3653], ["Ga", 0.6667, 0.3333, 0.3653], ["Ga", 0.8333, 0.6667, 0.3653], ["Ga", 0.8333, 0.1667, 0.3653], ["N", 0.1667, 0.6667, 0.352], ["N", 0.3333, 1.0, 0.352], ["N", 0.1667, 0.1667, 0.352], ["N", 0.3333, 0.5, 0.352], ["N", 0.5, 0.8333, 0.352], ["N", 0.5, 0.3333, 0.352], ["N", 0.6667, 0.6667, 0.352], ["N", 0.8333, 1.0, 0.352], ["N", 0.6667, 0.1667, 0.352], ["N", 0.8333, 0.5, 0.352], ["N", 0.0, 0.8333, 0.352], ["N", 1.0, 0.3333, 0.352], ["H", 0.3333, 1.0, 0.331], ["H", 0.1667, 0.1667, 0.331], ["H", 0.3333, 0.5, 0.331], ["H", 0.5, 0.8333, 0.331], ["H", 0.6667, 0.6667, 0.331], ["H", 0.6667, 0.1667, 0.331], ["H", 0.8333, 0.5, 0.331], ["H", 0.0, 0.8333, 0.331], ["H", 1.0, 0.3333, 0.331], ["Ga", 0.0012, 0.5063, 0.9961], ["Ga", 0.1727, 0.8368, 0.0004], ["Ga", 0.0054, 0.0032, 0.0017], ["Ga", 0.1654, 0.3386, 0.9987], ["Ga", 0.3309, 0.6642, 0.0022], ["Ga", 0.3327, 0.1714, 0.9985], ["Ga", 0.4945, 0.4972, 0.998], ["Ga", 0.6673, 0.8372, 0.0059], ["Ga", 0.496, 0.0022, 0.0012], ["Ga", 0.6631, 0.3297, 0.9978], ["Ga", 0.8351, 0.6651, 0.0052], ["Ga", 0.8313, 0.1693, 0.9964], ["N", 0.1671, 0.6695, 0.0141], ["N", 0.3319, 0.006, 0.0138], ["N", 0.1682, 0.1716, 0.0138], ["N", 0.3352, 0.5009, 0.0141], ["N", 0.4993, 0.8347, 0.0135], ["N", 0.5012, 0.3361, 0.0122], ["N", 0.6657, 0.6666, 0.0119], ["N", 0.836, 0.0027, 0.0128], ["N", 0.666, 0.1671, 0.0131], ["N", 0.8294, 0.4961, 0.0124], ["N", 0.0017, 0.8328, 0.0132], ["N", 0.9969, 0.3361, 0.0121], ["Ga", 0.1654, 0.666, 0.0537], ["Ga", 0.333, 0.0016, 0.0538], ["Ga", 0.1685, 0.1691, 0.0536], ["Ga", 0.3328, 0.4988, 0.0538], ["Ga", 0.498, 0.8336, 0.0545], ["Ga", 0.5002, 0.333, 0.0528], ["Ga", 0.6648, 0.6646, 0.0545], ["Ga", 0.8355, 0.0033, 0.054], ["Ga", 0.6677, 0.1675, 0.0531], ["Ga", 0.8331, 0.4966, 0.0535], ["Ga", 0.0019, 0.8343, 0.0544], ["Ga", 0.9997, 0.3339, 0.0523], ["N", 0.0, 0.5, 0.0669], ["N", 0.1667, 0.8333, 0.0669], ["N", 0.0, 0.0, 0.0669], ["N", 0.1667, 0.3333, 0.0669], ["N", 0.3333, 0.6667, 0.0669], ["N", 0.3333, 0.1667, 0.0669], ["N", 0.5, 0.5, 0.0669], ["N", 0.6667, 0.8333, 0.0669], ["N", 0.5, 0.0, 0.0669], ["N", 0.6667, 0.3333, 0.0669], ["N", 0.8333, 0.6667, 0.0669], ["N", 0.8333, 0.1667, 0.0669], ["Ga", 0.0, 0.5, 0.1074], ["Ga", 0.1667, 0.8333, 0.1074], ["Ga", 0.0, 0.0, 0.1074], ["Ga", 0.1667, 0.3333, 0.1074], ["Ga", 0.3333, 0.6667, 0.1074], ["Ga", 0.3333, 0.1667, 0.1074], ["Ga", 0.5, 0.5, 0.1074], ["Ga", 0.6667, 0.8333, 0.1074], ["Ga", 0.5, 0.0, 0.1074], ["Ga", 0.6667, 0.3333, 0.1074], ["Ga", 0.8333, 0.6667, 0.1074], ["Ga", 0.8333, 0.1667, 0.1074], ["N", 0.1667, 0.6667, 0.1206], ["N", 0.3333, 1.0, 0.1206], ["N", 0.1667, 0.1667, 0.1206], ["N", 0.3333, 0.5, 0.1206], ["N", 0.5, 0.8333, 0.1206], ["N", 0.5, 0.3333, 0.1206], ["N", 0.6667, 0.6667, 0.1206], ["N", 0.8333, 1.0, 0.1206], ["N", 0.6667, 0.1667, 0.1206], ["N", 0.8333, 0.5, 0.1206], ["N", 0.0, 0.8333, 0.1206], ["N", 1.0, 0.3333, 0.1206], ["Ga", 0.1667, 0.6667, 0.1611], ["Ga", 0.3333, 1.0, 0.1611], ["Ga", 0.1667, 0.1667, 0.1611], ["Ga", 0.3333, 0.5, 0.1611], ["Ga", 0.5, 0.8333, 0.1611], ["Ga", 0.5, 0.3333, 0.1611], ["Ga", 0.6667, 0.6667, 0.1611], ["Ga", 0.8333, 1.0, 0.1611], ["Ga", 0.6667, 0.1667, 0.1611], ["Ga", 0.8333, 0.5, 0.1611], ["Ga", 0.0, 0.8333, 0.1611], ["Ga", 1.0, 0.3333, 0.1611], ["N", 0.0, 0.5, 0.1743], ["N", 0.1667, 0.8333, 0.1743], ["N", 0.0, 0.0, 0.1743], ["N", 0.1667, 0.3333, 0.1743], ["N", 0.3333, 0.6667, 0.1743], ["N", 0.3333, 0.1667, 0.1743], ["N", 0.5, 0.5, 0.1743], ["N", 0.6667, 0.8333, 0.1743], ["N", 0.5, 0.0, 0.1743], ["N", 0.6667, 0.3333, 0.1743], ["N", 0.8333, 0.6667, 0.1743], ["N", 0.8333, 0.1667, 0.1743], ["Ga", 0.0, 0.5, 0.2148], ["Ga", 0.1667, 0.8333, 0.2148], ["Ga", 0.0, 0.0, 0.2148], ["Ga", 0.1667, 0.3333, 0.2148], ["Ga", 0.3333, 0.6667, 0.2148], ["Ga", 0.3333, 0.1667, 0.2148], ["Ga", 0.5, 0.5, 0.2148], ["Ga", 0.6667, 0.8333, 0.2148], ["Ga", 0.5, 0.0, 0.2148], ["Ga", 0.6667, 0.3333, 0.2148], ["Ga", 0.8333, 0.6667, 0.2148], ["Ga", 0.8333, 0.1667, 0.2148], ["N", 0.1667, 0.6667, 0.228], ["N", 0.3333, 1.0, 0.228], ["N", 0.1667, 0.1667, 0.228], ["N", 0.3333, 0.5, 0.228], ["N", 0.5, 0.8333, 0.228], ["N", 0.5, 0.3333, 0.228], ["N", 0.6667, 0.6667, 0.228], ["N", 0.8333, 1.0, 0.228], ["N", 0.6667, 0.1667, 0.228], ["N", 0.8333, 0.5, 0.228], ["N", 0.0, 0.8333, 0.228], ["N", 1.0, 0.3333, 0.228], ["H", 0.3333, 1.0, 0.2491], ["H", 0.1667, 0.1667, 0.2491], ["H", 0.3333, 0.5, 0.2491], ["H", 0.5, 0.8333, 0.2491], ["H", 0.6667, 0.6667, 0.2491], ["H", 0.6667, 0.1667, 0.2491], ["H", 0.8333, 0.5, 0.2491], ["H", 0.0, 0.8333, 0.2491], ["H", 1.0, 0.3333, 0.2491], ["Mg", 0.8239, 0.7192, 0.8996], ["O", 0.1085, 0.9143, 0.8645], ["O", 0.6194, 0.6616, 0.7084], ["Al", 0.5787, 0.4423, 0.8792], ["Al", 0.5355, 0.2029, 0.8368], ["O", 0.5164, 0.5032, 0.6201], ["Al", 0.5561, 0.6128, 0.7424], ["Al", 0.0251, 0.3889, 0.8095], ["N", 0.9785, 0.3904, 0.9037], ["Al", 0.3506, 0.1084, 0.6928], ["Mg", 0.3233, 0.805, 0.6355], ["Mg", 0.2463, 0.2353, 0.8269], ["N", 0.1714, 0.5683, 0.8069], ["N", 0.7479, 0.9963, 0.7184], ["Al", 0.802, 0.1487, 0.846], ["Mg", 0.5973, 0.8237, 0.6989], ["O", 0.495, 0.7713, 0.6642], ["N", 0.0895, 0.0185, 0.814], ["Mg", 0.0083, 0.6419, 0.6377], ["O", 0.324, 0.1879, 0.9602], ["O", 0.3346, 0.1785, 0.6201], ["O", 0.2557, 0.9959, 0.9142], ["N", 0.0867, 0.3569, 0.7285], ["Al", 0.713, 0.305, 0.7831], ["N", 0.866, 0.6048, 0.7161], ["Mg", 0.5481, 0.7746, 0.7845], ["N", 0.6173, 0.1005, 0.8442], ["N", 0.0115, 0.5367, 0.9581], ["Al", 0.3627, 0.7061, 0.895], ["Mg", 0.591, 0.7178, 0.8456], ["Mg", 0.0828, 0.8974, 0.9367], ["O", 0.8859, 0.327, 0.7821], ["N", 0.0082, 0.4922, 0.6157], ["N", 0.0089, 0.929, 0.7327], ["Al", 0.1667, 0.1827, 0.9489], ["Mg", 0.8971, 0.5143, 0.9182], ["Mg", 0.2538, 0.1295, 0.8848], ["Mg", 0.7169, 0.4586, 0.7402], ["Mg", 0.2373, 0.5713, 0.7374], ["N", 0.1852, 0.6561, 0.6702], ["Mg", 0.5073, 0.6729, 0.6322], ["Mg", 0.0191, 0.9811, 0.6855], ["Mg", 0.6558, 0.9913, 0.6321], ["Mg", 0.4614, 0.413, 0.6951], ["Al", 0.0022, 0.7466, 0.7375], ["Al", 0.2855, 0.7141, 0.8304], ["Mg", 0.1682, 0.498, 0.6353], ["O", 0.5453, 0.088, 0.9168], ["O", 0.6055, 0.3832, 0.8455], ["N", 0.6757, 0.3452, 0.6214], ["O", 0.6466, 0.65, 0.8132], ["O", 0.824, 0.6516, 0.62], ["O", 0.4897, 0.2319, 0.6733], ["Mg", 0.4979, 0.1697, 0.6337], ["O", 0.8577, 0.8065, 0.6732], ["O", 0.4907, 0.0087, 0.9637], ["Mg", 0.7912, 0.6841, 0.7869], ["O", 0.7076, 0.7663, 0.7599], ["Al", 0.8647, 0.1553, 0.6986], ["Mg", 0.6946, 0.3408, 0.677], ["O", 0.3937, 0.7196, 0.7148], ["Al", 0.2029, 0.9665, 0.8335], ["Mg", 0.1279, 0.6914, 0.7827], ["Al", 0.3758, 0.9677, 0.9334], ["O", 0.3539, 0.1253, 0.8445], ["O", 0.7607, 0.2339, 0.6979], ["Mg", 0.2356, 0.8221, 0.6959], ["Al", 0.3326, 0.5096, 0.9474], ["O", 0.3406, 0.5527, 0.9123], ["Al", 0.3384, 0.637, 0.681], ["N", 0.1741, 0.3453, 0.9597], ["O", 0.9328, 0.3309, 0.8411], ["O", 0.4105, 0.0068, 0.7126], ["Mg", 0.8425, 0.8307, 0.6337], ["Mg", 0.4534, 0.272, 0.7686], ["Al", 0.7643, 0.6547, 0.6922], ["Mg", 0.0604, 0.4828, 0.868], ["O", 0.4682, 0.7763, 0.8223], ["O", 0.0299, 0.01, 0.964], ["N", 0.3111, 0.4551, 0.6756], ["O", 0.6428, 0.3043, 0.9594], ["O", 0.4143, 0.5999, 0.7627], ["N", 0.8287, 0.1774, 0.623], ["Mg", 0.1796, 0.9921, 0.6336], ["N", 0.1696, 0.244, 0.8647], ["Al", 0.176, 0.0977, 0.7348], ["Al", 0.7255, 0.8924, 0.891], ["N", 0.1665, 0.7333, 0.7394], ["Mg", 0.015, 0.2282, 0.8903], ["Mg", 0.8846, 0.029, 0.9402], ["N", 0.481, 0.989, 0.6221], ["Al", 0.0024, 0.2694, 0.7612], ["O", 0.9955, 0.728, 0.9141], ["O", 0.6762, 0.8317, 0.6182], ["O", 0.8793, 0.4553, 0.6622], ["Mg", 0.9941, 0.5275, 0.6948], ["Mg", 0.1619, 0.807, 0.8889], ["Al", 0.1847, 0.6829, 0.9492], ["O", 0.7832, 0.8144, 0.8668], ["Mg", 0.3811, 0.8636, 0.7416], ["O", 0.1702, 0.3333, 0.619], ["O", 0.1986, 0.8439, 0.9623], ["N", 0.2732, 0.2133, 0.7075], ["O", 0.1597, 0.8164, 0.6193], ["O", 0.317, 0.6479, 0.9642], ["O", 0.8019, 0.0744, 0.8817], ["O", 0.2019, 0.9679, 0.6755], ["O", 0.7229, 0.5144, 0.9015], ["Al", 0.1674, 0.3047, 0.697], ["Mg", 0.9663, 0.9714, 0.8506], ["O", 0.2719, 0.1055, 0.7632], ["O", 0.4108, 0.3733, 0.8029], ["Mg", 0.9993, 0.1665, 0.6363], ["O", 0.4803, 0.4972, 0.9598], ["O", 0.0667, 0.1288, 0.9188], ["O", 0.6547, 0.5078, 0.6701], ["Mg", 0.6272, 0.1084, 0.7265], ["Mg", 0.5901, 0.0334, 0.8827], ["N", 0.8132, 0.1547, 0.9575], ["Al", 0.8377, 0.9356, 0.742], ["N", 0.0093, 0.1656, 0.6793], ["Mg", 0.5003, 0.9789, 0.808], ["Mg", 0.115, 0.9433, 0.7788], ["O", 0.5182, 0.9254, 0.7704], ["O", 0.3028, 0.7856, 0.921], ["Al", 0.6712, 0.5006, 0.6328], ["Mg", 0.3271, 0.4156, 0.8831], ["O", 0.4331, 0.3194, 0.9001], ["O", 0.3358, 0.6511, 0.6168], ["O", 0.5324, 0.4425, 0.74], ["O", 0.5433, 0.8316, 0.8872], ["O", 0.7081, 0.4686, 0.7883], ["O", 0.9794, 0.7404, 0.7759], ["O", 0.26, 0.8609, 0.8151], ["N", 0.0114, 0.0011, 0.622], ["O", 0.5499, 0.1979, 0.8], ["Al", 0.6487, 0.1508, 0.9474], ["Al", 0.9906, 0.1019, 0.8014], ["Mg", 0.3325, 0.3459, 0.6367], ["Mg", 0.5015, 0.3411, 0.939], ["Mg", 0.9955, 0.3509, 0.9433], ["O", 0.6443, 0.2649, 0.7496], ["O", 0.7844, 0.8546, 0.9214], ["O", 0.8608, 0.0519, 0.8269], ["N", 0.2378, 0.6844, 0.8674], ["Al", 0.8487, 0.3529, 0.6301], ["N", 0.1051, 0.2907, 0.7945], ["Al", 0.5838, 0.4697, 0.8154], ["O", 0.5076, 0.5421, 0.8657], ["O", 0.9176, 0.0764, 0.7669], ["Mg", 0.2976, 0.4694, 0.7921]]}, "definitions": "The barrier for holes is the channel's valence edge less the insulator's, and that for electrons is the insulator's conduction edge less the channel's. By our own rule, the glass's valence edge passes over one filled level for every 20 anions, which in oxides usually puts it 0.2 to 0.7 eV under the highest, and with nitrogen can put it further. Its conduction edge passes over up to as many empty levels that are spread over fewer than ten atoms.", "run_times": ["r²SCAN and HSE06 on the channel's crystal (4 atoms): 11 s on 16 vCPUs (Intel Xeon).", "melt, quench and vibrations of the glass with PET-MAD, 6 runs (133 atoms): 1,603 to 4,838 s each on 4 vCPUs (AMD EPYC, Intel Xeon).", "r²SCAN relaxation of the glass in the DFT code, 6 runs (133 atoms): 153 to 515 s each on 16 vCPUs (Intel Xeon).", "levels of the glass in the DFT code, once with HSE06 and twice with dielectric-dependent PBE0, 6 runs (133 atoms): 308 to 2,222 s each on 16 vCPUs (Intel Xeon).", "melt and quench of the insulator on the channel with PET-MAD, 10 runs (319 atoms): 1,259 to 1,819 s each on 16 vCPUs (AMD EPYC, Intel Xeon).", "r²SCAN relaxation of the stack in the DFT code, 10 runs (409 atoms): 436 to 784 s each on 16 vCPUs (Intel Xeon)."]}